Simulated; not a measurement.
{"material": "amorphous La₆₅Si₃₅ oxide", "family": "silicate, aluminate and oxynitride glasses", "design": {"Al": 0, "Mg": 0, "Sr": 0, "La": 65, "Y": 0, "Sc": 0, "Ta": 0, "Ti": 0, "nitrogen": 0}, "nominal_atomic_percent": {"La": 24.3, "Si": 13.08, "O": 62.62}, "method": "A learned potential (a NEP fitted to r²SCAN) cooled 16 melts of about 401 atoms from 3550 K at 7 K/ps in LAMMPS. Anions were kept from pairing in the melts, and any percentage of N in the name is of the anions. The densities and neighbours are the potential's, at 300 K, over the 16 that stayed amorphous. The mean coordination counts the anions around a cation, which lie within 3.2 Å of La and 2.1 Å of Si. The neighbours are counted in the same way. The rest are means over small cells, which the potential quenched faster. r²SCAN in the DFT code relaxed the atoms without spin, in a cell whose volume the potential had set, and HSE06 was run on the result. A gap lies between a cell's highest filled and lowest empty levels at Γ, so tail and defect states count. The formation energy is from the elements' crystals and O₂ and N₂ molecules, with no correction. The quench is many orders of magnitude faster than any real melt's, and the glass has no hydrogen or pores, so a deposited film may be denser or lighter. This composition may crystallise or unmix when it is really melted.", "check_against_measurements": {"summary": "This method's density was compared with 56 measurements on bulk silicate, aluminate and oxynitride glasses, of which 23 were new after the potential's last refit. It was 4% low on average and 11% low at worst, in the only glass with Ta, and a change between two glasses was off by 3.7% (root mean square). Only one glass had Ti, and every one with nitrogen also had Mg, Sr, Sc, Y or La. The number density is the same quantity over the known mean mass, so it has the same errors. No deposited film was compared, and nor was any gap, formation energy or coordination number.", "properties": {"density": {"bar": "met", "least_change_taken_as_resolved": "8%"}, "number density": {"bar": "met", "least_change_taken_as_resolved": "8%"}}}, "density_g_per_cm3": {"mean": 5.152, "standard_error": 0.01}, "atoms_per_nm3": {"mean": 65.37, "standard_error": 0.107}, "mean_coordination": {"mean": 6.098, "standard_error": 0.016}, "formation_energy_ev_per_atom": {"mean": -3.472, "standard_error": 0.005}, "r2scan_gap_ev": {"mean": 4.258, "standard_error": 0.058}, "hse06_gap_ev": {"mean": 5.37, "standard_error": 0.066}, "each_glass_density_g_per_cm3": [5.115, 5.136, 5.134, 5.078, 5.099, 5.196, 5.143, 5.225, 5.182, 5.108, 5.144, 5.182, 5.16, 5.203, 5.154, 5.165], "neighbours": {"La": {"O": {"number": 7.227, "distance_angstrom": 2.564}}, "Si": {"O": {"number": 4.0, "distance_angstrom": 1.639}}}, "small_cells": {"asked": 6, "relaxed": 6, "with_hse06": 6, "whose_relaxation_ended_early": 0, "with_crystalline_order": 0}, "run_times": ["a learned potential's quench at 7 K/ps in LAMMPS, 4 melts to a run, 4 runs (396 to 404 atoms): 2,535 to 3,353 s each on 4 vCPUs (AMD EPYC, Intel Xeon).", "a learned potential's quench of 6 small cells in LAMMPS (83 atoms): 153 s on 4 vCPUs (AMD EPYC).", "r²SCAN relaxation, 6 runs (80 to 83 atoms): 34 to 58 s each on 16 vCPUs (AMD EPYC, Intel Xeon).", "r²SCAN single point, 6 runs (80 to 83 atoms): 6 to 9 s each on 16 vCPUs (AMD EPYC).", "HSE06 single point, 6 runs (80 to 83 atoms): 17 to 57 s each on 16 vCPUs (AMD EPYC, Intel Xeon)."]}